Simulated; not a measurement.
{"formula": "Sr2Pt3Zn", "space_group": "P6_3/mmc", "property": "electric field gradients and quadrupole couplings", "method": {"name": "r²SCAN", "program": "dft", "known_error": "These runs use's own PAW data, which differ from the ground state's."}, "notes": ["The gradients are for atoms at rest. Vzz is the tensor's principal value of largest size. A coupling is the size of eQVzz/h, for the isotope's tabulated quadrupole moment Q (Stone, IAEA, INDC(NDS)-0833, 2021).", "Spin–orbit coupling is left out, which can move the gradients at and beside Pt. In our tests it moved some heavy elements' by next to nothing, and Bi's in Bi₂Se₃ by over half.", "We haven't compared a gradient at Pt with measurement, so the known error doesn't cover it."], "caution": "Some of these results are doubtful; see the notes after them.", "values": {"sites": {"Sr": {"Vzz_1e21_V_per_m2": -0.46, "asymmetry": 0.0, "isotope": "87Sr", "quadrupole_coupling_size_MHz": 3.42, "highest_NQR_line_MHz": 0.571}, "Pt": {"Vzz_1e21_V_per_m2": -29.4, "asymmetry": 0.61, "Vzz_axis": "at right angles to c"}, "Zn": {"Vzz_1e21_V_per_m2": -7.35, "asymmetry": 0.0, "isotope": "67Zn", "quadrupole_coupling_size_MHz": 21.7, "highest_NQR_line_MHz": 6.51}}}, "structure": {"cell": {"a": 5.682, "c": 8.574}, "sites": [["Sr", "4f", "1/3", "2/3", 0.0648], ["Pt", "6h", 0.8339, 0.6678, 0.25], ["Zn", "2a", 0, 0, 0]], "relaxed_in": "r²SCAN", "starting_structure": "a calculated one from the Alexandria database"}, "ground_state": {"method": "r²SCAN", "program": "dft", "energy_above_hull_meV_per_atom": 36, "magnetic_order": "none"}, "notes_on_the_results": {"notes": ["By Löwdin's projections in the DFT code, Pt's d orbitals hold 9.14 electrons, and dxy + dx²−y² − (dxz + dyz)/2 − dz² is +0.10, with z along the axis of Vzz. These counts move charge from anions to cations, so they compare only between sites with like neighbours, and to about 0.03 electron. A positive imbalance makes Vzz more positive, but uneven p orbitals, which aren't counted, often outweigh it.", "The gradient at Pt is what is left of large parts that cancel.", "At Sr and Zn, a coarser mesh of k-points may change the gradient by up to a quarter, or by 0.04 × 10²¹ V/m² where it is small."]}, "run_times": {"this_property": ["r²SCAN single point with electric field gradients (12 atoms, 968 k-points): 35 s on 4 vCPUs (Intel Xeon).", "r²SCAN single point with electric field gradients on a coarser k-mesh as a check (12 atoms, 486 k-points): 28 s on 4 vCPUs (Intel Xeon).", "r²SCAN single point (12 atoms, 486 k-points): 38 s on 4 vCPUs (Intel Xeon).", "Together these used 6.7 vCPU-minutes."]}}